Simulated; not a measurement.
{"formula": "Sr3GeO", "space_group": "Pm-3m", "property": "Bader charges", "method": {"name": "r²SCAN+rVV10, with Bader's analysis of the density", "program": "our DFT code", "known_error": "In our tests on over 100 crystals, our DFT code's and VASP's mean charges of an element differed by 0.01 e in the median, and by about 0.3 e at most, in perchlorates, where our DFT code's match a calculation with all the electrons."}, "notes": ["A Bader charge is not an oxidation state: in a salt it's usually smaller, and in an alloy it also counts how the atoms share the space.", "Our own script averages the atoms' charges, and gives any maximum of the density on a bond between two like atoms of a non-metal or metalloid to those atoms."], "caution": "The crystal's structure or ground state is in some doubt; see the notes after the results.", "structure": {"cell": {"a": 5.022}, "sites": [["Sr", "3c", 0, 0.5, 0.5], ["Ge", "1a", 0, 0, 0], ["O", "1b", 0.5, 0.5, 0.5]], "relaxed_in": "r²SCAN+rVV10", "starting_structure": "a calculated one from the Open Quantum Materials Database"}, "values": {"mean_charges_e": {"Sr": 1.34, "Ge": -2.46, "O": -1.55}, "mean_basin_volumes_Å3": {"Sr": 20.1, "Ge": 50.8, "O": 15.7}}, "ground_state": {"method": "r²SCAN+rVV10", "program": "our DFT code", "energy_above_hull_meV_per_atom": 13, "magnetic_order": "none"}, "notes_on_the_results": {"notes": ["The remaining notes are on the crystal's structure and ground state.", "The crystal lies 13 meV per atom above another structure of this formula, a measured one (COD 1535973) in space group Pnma.", "In r²SCAN+rVV10, a gap as narrow as this crystal's is often half the real one, or less."]}, "run_times": {"this_property": ["Our DFT code, r²SCAN+rVV10 single point with Bader charges (5 atoms, 686 k-points): 9 s on 4 vCPUs (AMD EPYC)."]}}